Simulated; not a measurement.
{"formula": "Rb2ZnPu3O12", "space_group": "P-1", "property": "magnetic ground state among collinear orders", "method": {"name": "r²SCAN+U (U = 1 eV on Pu)", "program": "dft", "known_error": "Our tests don't give its error for the magnetic order of a compound of Np or Pu, and it can choose the wrong order, or give one to a crystal that really has none."}, "notes": ["The moments are spins alone, and a site's is that within a sphere whose radius is about 0.4 of its atom's shortest bond.", "A label such as Pu3 counts that element's sites, in the structure's order.", "The values with spin–orbit coupling rest on a further run, with no atom moved and the spins started along c. All the others leave it out. A small change in an actinide's spin doesn't show that the coupling matters little.", "The moments on plutonium are the spins alone, without the orbital moment, which opposes the spin and is usually as large or larger. The real moments on plutonium, and their order, may be quite different, or they may vanish.", "With spin–orbit coupling a gap in r²SCAN+U is usually too narrow, so it needn't be nearer the real one than the gap without.", "With a U, an order of the f orbitals can distort a crystal far more than it really does."], "caution": "Some of these results are doubtful; see the notes after them.", "structure": {"cell": {"a": 7.289, "b": 7.33, "c": 7.368, "alpha": 65.01, "beta": 64.63, "gamma": 64.95}, "sites": [["Rb", "2i", 0.3646, 0.3882, 0.3574], ["Zn", "1a", 0, 0, 0], ["Pu", "1b", 0, 0, 0.5], ["Pu", "1c", 0, 0.5, 0], ["Pu", "1d", 0.5, 0, 0], ["O", "2i", 0.0485, 0.073, 0.6841], ["O", "2i", 0.0549, 0.663, 0.6965], ["O", "2i", 0.0699, 0.6866, 0.0524], ["O", "2i", 0.3006, 0.9334, 0.3512], ["O", "2i", 0.3236, 0.9459, 0.9236], ["O", "2i", 0.3295, 0.3185, 0.9338]], "relaxed_in": "r²SCAN+U (U = 1 eV on Pu)", "starting_structure": "a calculated one from the Alexandria database"}, "values": {"magnetic_order": "ferrimagnetic", "kind_of_order_is_decided_in_this_method": false, "net_moment_μB_per_formula_unit": 2.0, "magnetisation_T": 0.076, "site_moments_μB": {"Pu3": 1.77, "Pu1": -1.02, "Pu2": 1.18, "O4": 0.05, "O2": -0.06, "O6": -0.11, "O3": -0.06, "O5": -0.1, "O1": 0.05}, "with_spin_orbit": {"sizes_of_spin_moments_μB": {"Pu": {"from": 0.96, "to": 1.62}}, "net_spin_moment_μB_per_formula_unit": 1.88}, "without_it_on_the_same_k_points": {"sizes_of_spin_moments_μB": {"Pu": {"from": 1.02, "to": 1.77}}, "net_spin_moment_μB_per_formula_unit": 2.0}, "list_of_orders": [{"order": "the ground state's order (spins opposed in all of the Pu1–Pu3 pairs at 3.92 Å, none of the Pu2–Pu3 pairs at 3.92 Å, all of the Pu1–Pu2 pairs at 3.95 Å and none of the Pu2–Pu3 pairs at 6.17 Å)", "energy_meV_per_magnetic_atom": -5.2}, {"order": "spins opposed in all of the Pu1–Pu3 pairs at 3.92 Å, none of the Pu2–Pu3 pairs at 3.92 Å, all of the Pu1–Pu2 pairs at 3.95 Å and all of the Pu2–Pu3 pairs at 6.17 Å", "energy_meV_per_magnetic_atom": -5.1}, {"order": "spins opposed in half of the Pu1–Pu3 pairs at 3.92 Å, none of the Pu2–Pu3 pairs at 3.92 Å, half of the Pu1–Pu2 pairs at 3.95 Å and all of the Pu2–Pu3 pairs at 6.17 Å", "energy_meV_per_magnetic_atom": -2.8}, {"order": "parallel spins", "energy_meV_per_magnetic_atom": 0}]}, "ground_state": {"method": "r²SCAN+U", "program": "dft", "energy_above_hull_meV_per_atom": 91}, "notes_on_the_results": {"notes": ["By their coarse meshes of k-points, the list's energies can be several meV off.", "The crystal's relaxation began in space group R-3m with 18 atoms in the primitive cell, and didn't keep that symmetry.", "The magnetic order is undecided, since the lowest states are too close to rank with confidence. One of them has opposed spins and no net moment, and the values are for another. Spins are opposed in all of the Pu1–Pu3 pairs at 3.92 Å and in none of the Pu2–Pu3 pairs at 3.92 Å.", "This is the lowest state found from 21 collinear starts. The list's distances and energies, per Pu, are from rougher runs with fewer k-points, on the structure relaxed from parallel spins. With the full k-points, and relaxed only where that promised a gain, this state lies 5.3 meV per Pu below parallel spins. Relaxing this order promised next to no gain, so its structure is the one to which the parallel start relaxed. The gap depends on the order: in r²SCAN+U and on the same k-points, another state, with opposed spins and no net moment, has a gap that is 0.05 eV wider. The list leaves out further states, from −2.3 up.", "The electrons with a U may settle in several states, and this is the lowest that a search found in this cell. The orbitals with a U have less symmetry than the starting structure, and the atoms were free to follow. A run that starts from free atoms' orbitals, with high parallel spins, ends instead in a metal. That lies 3 meV per atom above the lowest state that a search of the orbitals finds, with both on a starting guess that a learned potential had relaxed and DFT hadn't."]}}